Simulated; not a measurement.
{"material": "amorphous Si₇₃Al₁₇Ge₁₀ oxide", "nominal_atomic_percent": {"Al": 5.83, "Ge": 3.43, "O": 65.69, "Si": 25.04}, "how_its_cells_were_made": "The learned potential PET-MAD-S 1.6 cooled 6 melts of about 100 atoms (starting temperature 4200 to 4500 K) at 93 to 99 K/ps, with its pressure corrected to DFT's, to 45% of their starting temperature, and then to 300 K in a few ps. VASP, in r²SCAN+rVV10 without spin, then relaxed each glass's atoms and volume at 0 K. Springs kept the hot anions from pairing. So fast a quench leaves more disorder than a real glass has, and the composition may really crystallise or unmix.", "cell": "Number 2 of 6. One cell's values scatter about the glass's.", "atoms_in_the_cell": {"Al": 6, "Ge": 4, "O": 67, "Si": 25}, "structure": {"method": "A learned potential's quench, last relaxed in r²SCAN+rVV10 by our DFT code.", "cubic_cell_side_angstrom": 11.863, "positions_angstrom": {"Al": [[8.34, 3.2, 11.75], [11.86, 1.3, 4.86], [1.52, 10.5, 4.24], [2.82, 7.28, 10.89], [2.95, 1.29, 3.61], [6.75, 10.05, 4.18]], "Ge": [[0.97, 5.64, 0.5], [0.79, 5.89, 4.99], [9.07, 0.26, 3.46], [7.08, 5.43, 1.45]], "O": [[4.95, 4.09, 4.84], [0.34, 9.41, 8.4], [4.31, 10.9, 10.71], [2.95, 9.89, 3.59], [4.13, 8.1, 5.75], [6.59, 8.88, 5.37], [2.62, 8.23, 7.88], [11.29, 6.4, 0.76], [1.88, 8.62, 10.38], [0.02, 0.59, 9.14], [3.82, 9.8, 1.17], [0.22, 2.34, 11.12], [11.79, 9.87, 3.99], [11.73, 7.24, 4.4], [11.02, 6.4, 8.21], [8.37, 6.49, 8.2], [9.77, 8.6, 8.79], [9.72, 6.5, 10.51], [9.59, 1.49, 8.24], [0.54, 4.03, 1.45], [6.22, 5.7, 2.93], [2.88, 6.01, 9.73], [4.41, 8.11, 11.06], [11.71, 1.19, 6.6], [8.22, 10.82, 4.18], [1.41, 5.11, 3.57], [7.36, 3.76, 1.2], [10.76, 8.77, 6.31], [8.91, 1.59, 11.61], [7.79, 4.07, 10.4], [1.51, 0.4, 4.34], [3.8, 1.03, 9.09], [10.28, 10.98, 7.64], [10.58, 0.43, 4.17], [11.11, 0.01, 11.64], [11.63, 4.95, 6.0], [10.77, 2.01, 1.45], [0.92, 4.77, 10.85], [6.06, 6.44, 0.41], [5.98, 7.67, 7.6], [1.9, 0.28, 10.88], [5.56, 2.9, 9.56], [2.94, 3.41, 9.48], [0.99, 4.57, 8.29], [3.71, 0.26, 2.46], [8.11, 1.74, 3.6], [6.13, 6.3, 5.44], [6.86, 7.53, 10.01], [5.54, 10.3, 3.06], [10.1, 4.15, 0.06], [7.64, 3.3, 7.94], [6.42, 2.08, 5.63], [0.13, 2.86, 4.06], [9.26, 11.7, 1.75], [10.23, 3.95, 7.93], [6.23, 9.26, 0.05], [2.33, 6.62, 0.61], [7.56, 4.19, 4.54], [3.88, 1.67, 4.99], [6.11, 5.3, 8.75], [2.43, 2.72, 2.75], [1.52, 9.03, 5.63], [9.05, 2.58, 5.92], [2.57, 10.65, 8.79], [2.11, 6.47, 5.95], [8.68, 6.18, 1.11], [4.39, 2.9, 7.23]], "Si": [[2.64, 7.96, 6.3], [6.78, 3.88, 9.18], [9.12, 2.84, 7.51], [10.9, 0.61, 7.84], [11.38, 3.11, 0.47], [7.78, 2.62, 4.91], [6.81, 6.73, 8.59], [6.05, 7.73, 11.35], [0.35, 0.76, 10.69], [1.15, 3.57, 3.09], [1.84, 9.21, 8.9], [4.16, 2.58, 8.8], [4.89, 2.67, 5.68], [3.12, 11.68, 9.89], [11.45, 4.94, 7.61], [9.71, 6.99, 8.95], [1.98, 4.7, 9.56], [4.02, 10.57, 2.61], [11.77, 8.7, 5.07], [9.96, 0.77, 0.66], [10.73, 9.46, 7.79], [6.19, 5.05, 4.43], [9.9, 5.88, 0.11], [5.7, 7.74, 6.01], [4.66, 9.71, 11.71]]}}, "density": {"method": "The volume that VASP's r²SCAN+rVV10 gave after the learned potential's quench.", "known_error": "It was 4% from the measured density (root mean square) in 45 oxide glasses and dense films.", "caution": "Some of these results are doubtful; see the notes after them.", "g_per_cm3": 2.21, "notes_on_the_results": {"caution": ["In this cell, 10% of the volume lies over 2.2 Å from any atom, where another cell of this glass has 2%. Such holes can put the density, the conductivity and the dielectric constants far under a dense film's."]}}, "thermal_conductivity": {"method": "Calculated by the harmonic theory of Allen and Feldman, in r²SCAN+rVV10 without spin, by our plane-wave PAW DFT code. That relaxed the cell's atoms again at its volume, to 0.003 eV/Å, and found its force constants by perturbation theory, at 500 eV and Γ. They were interpolated to 4×4×4 wavevectors, with the long-ranged forces of the Born charges. A mode's diffusivity sums its couplings to the others by the heat flux, and we gave that sum's delta function a Gaussian's standard deviation of 1.4 meV, which is four spacings of the lower half of the modes. The modes have Bose–Einstein statistics, and the structure is frozen at every temperature. Anharmonicity, the long free paths of sound waves, any electrons' heat and a film's interfaces are left out.", "known_error": "It usually reads low, and it failed its check on films. For about 55 bulk oxide glasses at room temperature, it gave a median 0.8 of the measured value, and 0.65 to 1.1 for eight in ten. About a quarter of those were measured as diffusivities, which we multiplied by our own heat capacities. For 19 oxide and nitride films the median was 0.8 too, but that range was 0.5 to 1.6, and it predicted the changes between one laboratory's films no better than assuming none. In–Zn and In–Ga–Zn oxides read 0.45 to 0.75, and no oxide of Hf or Zr could be checked. Other temperatures are nearly unchecked, and the cold values can be much lower still, as Si₃N₄'s was at 100 K.", "at_300_k_w_per_m_k": 0.773, "along_x_y_and_z_at_300_k_w_per_m_k": [0.759, 0.818, 0.743], "by_temperature_w_per_m_k": {"100 K": 0.423, "150 K": 0.565, "200 K": 0.659, "250 K": 0.724, "300 K": 0.773, "400 K": 0.84, "500 K": 0.883, "600 K": 0.911}}, "dielectric_response": {"method": "Perturbation theory in r²SCAN+rVV10 by our DFT code, on a shifted 2×2×2 mesh, with the ions' part from the harmonic modes at Γ. One soft mode can dominate that part in a cell.", "known_error": "These weren't themselves checked against measurements. In 356 oxide cells both constants were a median 2% above those of a method in VASP, whose static constant erred by about 25% against measured oxides. That one was 1.6 to 1.8 times too high for five of nine films with much La or Zr, and only 0.4 to 0.6 of the four highest measured constants, those of Nb₂O₅, SrTa₂O₆, LaLuO₃ and a bismuth borate.", "electronic_dielectric_constant": 2.1, "static_dielectric_constant": 3.85, "mean_born_charges_e": {"Al": 2.53, "Ge": 3.07, "O": -1.58, "Si": 3.14}}, "run_times": ["r²SCAN+rVV10 relaxation, perturbation theory with a field and Allen–Feldman sums in our DFT code (102 atoms): 499 s on 16 vCPUs (AMD EPYC)."]}